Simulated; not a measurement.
{"formula": "BaMo4O8(PO4)2", "space_group": "I-42m", "property": "point defect", "of": {"defect": "O vacancy", "site": ["O", "8i", 0.1291, 0.1291, 0.5865]}, "method": {"name": "DD-RSH-CAM supercell at one k-point, with the atoms held where r²SCAN left them after a search in PBEsol, and corrected for its size", "program": "VASP 6.6.1, with our DFT code for the band gap and the permittivities, and pydefect 0.10.1 for the correction", "known_error": "Seven anion vacancies' levels were 0.2 eV from measured ones on average."}, "notes": ["Charges from +2 to −2 were calculated, in a supercell of 92 atoms whose images lie 10.6 Å apart. There, at one mean-value k-point, away from Γ, VASP relaxed twelve defect structures with PBEsol, and then, with r²SCAN, the best at each charge that the defect held. A relaxation stops, often at its first step in the second functional, once it is predicted to gain under 4 meV more in the first or 8 meV in the second, and that gain is counted. One that runs out of steps may have up to 50 meV left. The size correction (after Kumagai and Oba) uses a static permittivity of 7.6 to 9.0 by axis. Of three sites it is on the one that is lowest at a charge of +2, by 0.01 and 0.52 eV in PBEsol. Its other charges were started only there, and on another site its levels may differ.", "VASP then ran DD-RSH-CAM on four of the defect's structures and on the perfect cell, with the atoms held. Those are the states that were stable in r²SCAN or might become so, and the hybrid hasn't tested any other charge. The valence-band top is the perfect cell's highest level, moved by r²SCAN's step from its k-point to the true top, and the gap of 4.5 eV is DD-RSH-CAM's by our DFT code. DD-RSH-CAM's share of exact exchange falls from 100% at short range to 27% at long range, which is the inverse of the crystal's electronic permittivity, and is half way between at 0.3 Å. Where a band edge is made of d levels whose shell isn't full, DD-RSH-CAM's gap can be far too wide: by 1 to 3 eV in the monoxides from MnO to NiO (Liu et al., 2020, J. Phys.: Condens. Matter 32, 015502). In our tests it is 0.7 eV too wide in TiO₂, whose shell is empty, and in LiCoO₂, whose cobalt has no moment, it is 6.5 eV where HSE06 gives 4.2.", "The remaining notes are on the crystal's structure and ground state.", "The gap in r²SCAN is typically 20 to 30% too narrow, by our tests."], "caution": "Some of these results are doubtful; see the notes after them.", "values": {"host_band_gap_eV": 4.46, "stable_charges": null, "transition_levels": [{"charges": "+2/+1", "above_valence_band_eV": null, "below_conduction_band_eV": null}, {"charges": "+1/0", "above_valence_band_eV": null, "below_conduction_band_eV": null}, {"charges": "0/-1", "above_valence_band_eV": null, "below_conduction_band_eV": null}]}, "structure": {"cell": {"a": 7.475, "c": 11.254}, "sites": [["Ba", "2a", 0, 0, 0], ["Mo", "8i", 0.1219, 0.1219, 0.3697], ["P", "4c", 0, 0.5, 0], ["O", "8i", 0.1291, 0.1291, 0.5865], ["O", "8i", 0.1411, 0.1411, 0.2211], ["O", "16j", 0.1144, 0.3744, 0.9222]], "relaxed_in": "r²SCAN", "starting_structure": "a measured one from the Crystallography Open Database"}, "ground_state": {"method": "r²SCAN", "program": "our DFT code", "energy_above_hull_meV_per_atom": 0, "magnetic_order": "none"}, "notes_on_the_results": {"notes": ["As the Fermi level rises through the gap, the defect's charge seems to go from +2 to +1, then 0, then −1. (+2/+1) isn't settled, and came out 0.50 eV above the valence-band top and 3.96 eV below the conduction-band bottom. (+1/0) isn't settled, and came out 2.77 eV above the valence-band top and 1.69 eV below the conduction-band bottom. (0/−1) isn't settled, and came out 3.19 eV above the valence-band top and 1.27 eV below the conduction-band bottom.", "Counting from the valence-band top, the study from r²SCAN's energies, in HSE06's gap of 3.2 eV, has (+2/+1) at 0.34 eV; (+1/0) at 1.17 eV; (0/−1) at 2.82 eV. That puts (+2/+1) 2.87 eV, (+1/0) 2.04 eV and (0/−1) 0.39 eV below HSE06's conduction-band bottom.", "At a charge of +2, its 2 nearest Mo (at first 1.94 Å away) move about 0.15 Å outwards. At a charge of +1, with one unpaired electron, its 2 nearest Mo (at first 1.94 Å away) move about 0.05 Å outwards. At a charge of 0, its 2 nearest Mo (at first 1.94 Å away) move by under 0.05 Å on average. At a charge of −1, with one unpaired electron and 84% of the atoms' spin on two Mo, its 2 nearest Mo (at first 1.94 Å away) move by under 0.05 Å on average.", "At a charge of +1, DD-RSH-CAM leaves a force of 2.5 eV/Å, net of any in the perfect cell, on an atom, so that state might gain up to some tenths of an eV by relaxing.", "At a charge of +1 the host's own atoms have taken moments in the hybrid, which the runs without spin lack. That can make it far too stable, so these levels and energies can't be trusted."]}, "run_times": {"this_property": ["Our DFT code, r²SCAN DFPT permittivity and Born charges with their ground state (23 atoms, 75 k-points, further k-points of its own for the field's response): 15 s on 16 vCPUs (AMD EPYC).", "Our DFT code, RPA@r²SCAN dielectric matrix at one q-point with its ground state (23 atoms, 4 k-points, 1,311 empty bands, 150 eV screening cutoff): 67 s on 16 vCPUs (AMD EPYC).", "Our DFT code, DD-RSH-CAM single point (23 atoms, 3×3×3 k-mesh): 50 s on 16 vCPUs (AMD EPYC).", "Our DFT code, DD-RSH-CAM's screened stand-in single point with band energies (23 atoms, 3×3×3 k-mesh, bands at 5 k-points): 2.6 min on 16 vCPUs (AMD EPYC).", "Our DFT code, r²SCAN single point (23 atoms, 3×3×3 k-mesh): 10 s on 4 vCPUs (AMD EPYC).", "Our DFT code, HSE06 single point with band energies (23 atoms, 3×3×3 k-mesh, bands at 5 k-points): 2.1 min on 16 vCPUs (AMD EPYC).", "Our DFT code, r²SCAN single point with band energies (23 atoms, 75 k-points, bands at 4 k-points): 17 s on 4 vCPUs (AMD EPYC).", "Our DFT code, r²SCAN DFPT Γ-point phonons, permittivity and Born charges with their ground state (23 atoms, 75 k-points, further k-points of its own for the field's response): 71 s on 16 vCPUs (AMD EPYC).", "pydefect, finite-size charge corrections, 16 runs: 2 to 3 s each on 4 vCPUs, summing to 38 s.", "Its runs, timed or not, include those on the perfect crystal, and the semilocal search for the defect's structures."]}}